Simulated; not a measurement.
{"formula": "Ni2VAl", "space_group": "Fm-3m", "property": "surface energy and work function", "of": {"face": "(1 1 1)", "termination": "half a plane of Al, with Ni at 0.83 Å beneath it as cut"}, "method": {"name": "r²SCAN on a slab", "program": "dft", "known_error": "In our r²SCAN tests, work functions were 0.2 eV too low on average and up to 0.7 (37 faces of 16 crystals), and five elements' mean surface energies within 21% of measurement; compounds' are untested."}, "notes": ["The slab has no spin, so any moment that Ni would take up at the face is left out.", "The surface stress is rough: in our test on one face of a metal, it went from 0.8 to 1.9 N/m with the mesh and the thickness.", "The cut leaves half of one plane on each side, and a face that ends in a whole plane can have very different values.", "The cut breaks 28.0 Ni–Al (2.49 Å), 21.0 Ni–Ni (2.87 Å), 21.0 V–Al (2.87 Å) and 14.0 Ni–V (2.49 Å) bonds per nm², for the two new faces together.", "The slab is bare and stoichiometric. A learned potential (PET-OMat) chose its cut and starting positions, from which r²SCAN relaxed it. A reconstruction may have been missed, and no other thickness was tried."], "structure": {"cell": {"a": 5.748}, "sites": [["Ni", "8c", 0.25, 0.25, 0.25], ["V", "4a", 0, 0, 0], ["Al", "4b", 0.5, 0.5, 0.5]], "relaxed_in": "r²SCAN", "starting_structure": "a calculated one from the Materials Project", "slab": {"atoms": 40, "thickness_A": 16.6, "surface_cell": {"a": 4.06, "b": 7.04, "gamma": 90.0}}}, "values": {"surface_energy_J_per_m2": 2.31, "work_function_eV": 4.56, "tensile_surface_stress_averaged_over_directions_N_per_m": 2.5, "outer_atoms_move_out_from_slab_middle_A": {"Al": -0.19}}, "ground_state": {"method": "r²SCAN", "program": "dft", "energy_above_hull_meV_per_atom": 40, "magnetic_order": "none"}, "notes_on_the_results": {"notes": ["Another cut of this face gives 2.55 J/m², as the mean of its two sides."]}, "run_times": {"this_property": ["The learned potential PET-OMat, first guess at the structure, which DFT may not use (4 atoms): 7 s on 4 vCPUs (Intel Xeon).", "The learned potential PET-OMat, screening and relaxations of candidate slabs, 3 runs (at most 112 atoms): from 30 s (1 face) to 51 s (7 faces) on 16 vCPUs, summing to 1.9 min.", "r²SCAN relaxation in a fixed cell, 4 runs (cell with vacuum): from 16 s (20 atoms, 81 k-points, 5 steps) to 59 s (40 atoms, 54 k-points, 5 steps) on 16 vCPUs (AMD EPYC), summing to 2.2 min.", "r²SCAN single point, 5 runs: from 17 s (20 atoms, 196 k-points, cell with vacuum) to 92 s (40 atoms, 112 k-points, cell with vacuum) on 16 vCPUs (AMD EPYC), summing to 3.5 min.", "r²SCAN single point, 3 runs (4 atoms): from 36 s (3,920 k-points) to 67 s (4,480 k-points) on 4 vCPUs (AMD EPYC), summing to 2.4 min.", "Together these used 2.2 vCPU-hours.", "These runs were for 4 cuts of its faces together."]}}